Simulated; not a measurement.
{"formula": "BaTiO3", "space_group": "P6_3/mmc", "property": "point defect", "of": {"defect": "interstitial Ba"}, "method": {"name": "r²SCAN supercell at one k-point, searched from several starting structures in PBEsol, relaxed in VASP, given its energies by single points in our DFT code, corrected for its size, and set against HSE06's band edges", "program": "VASP 6.6.1 for the supercells' structures, with our DFT code for their energies, our DFT code for the band edges and the permittivity, and pydefect 0.10.1 for the correction", "known_error": "This sort of defect wasn't checked systematically, but donors' levels deeper than 0.1 eV were 0.4 eV from measured ones on average, and anion vacancies' 0.6 eV; formation energies were 0.5 eV off for Schottky and Frenkel pairs, nearly all in halides, and a like calculation of neutral oxygen vacancies was 0.8 eV off. All those tests but the oxygen vacancies' had VASP's energies for the supercells, and not our DFT code's. The cells weren't relaxed again in our DFT code, which would usually change the energies only slightly. A capture's relaxation and emission peak are more sensitive to that."}, "notes": ["O₂ is taken as no richer than at 1000 K and 1 bar, and all else is at 0 K.", "Only its likeliest places were calculated, so a lower one may have been missed. Only the nearest neighbours are listed, so longer bonds may be left out. In such a compound of Ti, HSE06's gap may be too wide as well as too narrow, and the levels' depths err with it. The edges' error also passes into the formation energies of charged states, and of those with a shallow or localised carrier.", "The remaining notes are on the crystal's structure and ground state.", "The crystal lies 8 meV per atom above another structure of this formula, a measured one (COD 9016624) in space group R3m.", "A real form can lie above another if it is made at high pressure or temperature. DFT can also misrank two forms, as r²SCAN puts rutile above anatase, and hcp Co above bcc.", "The gap in r²SCAN is typically 20 to 30% too narrow, by our tests."], "caution": "Some of these results are doubtful; see the notes after them.", "values": {"host_band_gap_eV": 3.32, "stable_charges": null, "transition_levels": [{"charges": "+2/+1", "above_valence_band_eV": 3.04, "below_conduction_band_eV": 0.27, "kind": "electron localised at the defect"}, {"charges": "+1/0", "above_valence_band_eV": null, "below_conduction_band_eV": null}], "formation_energy_with_fermi_level_at_valence_band_top_eV": {"+2": 0.58, "+1": 3.62, "0": null}, "formation_energy_with_fermi_level_in_mid_gap_eV": 3.89, "growth_for_these_energies": {"favours_the_defect": "most", "chemical_potentials_from_elements_at_0_K_eV": {"Ba": -0.7}, "in_equilibrium_with": ["solid Ba₄Ti₃O₁₀ from the Materials Project", "solid Ti₂O from the Materials Project"]}, "opposite_growth": {"chemical_potentials_from_elements_at_0_K_eV": {"Ba": -5.75}, "in_equilibrium_with": ["O₂ gas at 1000 K and 1 bar", "solid BaTi₂O₅ from the Materials Project"], "adds_to_formation_energy_eV": 5.04}, "unpaired_electrons": {"+2": 0, "+1": 1}, "capture_of_a_carrier": {"charge_before": 1, "captures": "hole", "zero_phonon_line_eV": 3.04, "relaxation_energy_eV": 0.85, "mean_phonon_energy_meV": 75, "huang_rhys_factor": 11.3, "classical_barrier_to_nonradiative_capture_eV": 1.42, "emission_peak_if_radiative_eV": 2.2, "emission_width_at_300_K_eV": 0.63}}, "structure": {"cell": {"a": 5.727, "c": 13.954}, "sites": [["Ba", "2b", 0, 0, 0.25], ["Ba", "4f", "1/3", "2/3", 0.097], ["Ti", "2a", 0, 0, 0], ["Ti", "4f", "1/3", "2/3", 0.6537], ["O", "6h", 0.5179, 0.0358, 0.25], ["O", "12k", 0.1652, 0.3304, 0.5806]], "relaxed_in": "r²SCAN", "starting_structure": "a measured one from the Crystallography Open Database"}, "ground_state": {"method": "r²SCAN", "program": "our DFT code", "energy_above_hull_meV_per_atom": 8, "magnetic_order": "none"}, "notes_on_the_results": {"notes": ["The perfect crystal gains by a distortion that a defect or a carrier set off in another calculation, so it is probably unstable at 0 K, and these numbers are for the undistorted form.", "Charges from +2 to 0 were calculated, in a supercell of 90 atoms whose images lie 9.9 Å apart. There, at one mean-value k-point, away from Γ, VASP relaxed six defect structures with PBEsol, and then, with r²SCAN, the best at each charge that the defect held. A relaxation stops, often at its first step in the second functional, once it is predicted to gain under 4 meV more in the first or 8 meV in the second, and that gain is counted. One that runs out of steps may have up to 50 meV left. The size correction (after Kumagai and Oba) uses a static permittivity taken as 121 to over 200 by axis. In our DFT code's perturbation theory with r²SCAN a polar vibration is imaginary, at 123i cm⁻¹, so the crystal has no static permittivity of its own, and that vibration is taken as real and very soft.", "Aligned by the mean electrostatic potential, HSE06's valence-band top lies 0.72 eV below r²SCAN's, and its conduction-band bottom 0.40 eV above r²SCAN's, whose gap is 2.19 eV with the supercell's settings. Unless it is said below, a deep level stays put while those edges move, so its depth changes by that edge's shift.", "The formation energies and levels are from single points in our DFT code with r²SCAN, at the same k-point, on the structures that VASP relaxed: the perfect cell's and the defect's at a charge of +2, and also as the trapped electron distorts it. The elements' energies are our DFT code's too, as the chemical potentials are. The structures, the spins, the orbitals that decide which states count, the band masses and the relaxation that follows a capture are VASP's. So are r²SCAN's own gap and band edges above, and the energy by which the perfect crystal traps a carrier, which therefore compares only roughly with the energies here.", "At the level (+2/+1) the electron is localised on a pair of Ti that were 2.58 Å apart. Its energy is taken from the orbital that it fills, in the distorted cell with that orbital empty, since r²SCAN would spread it out, and moves with the conduction-band bottom from r²SCAN to HSE06. The level (+1/0) isn't given: a further electron may well be held like the one before it, but this method can't show how deeply. It isn't known whether the defect can turn negative.", "At a charge of +2, it has 4 O at 2.25 to 2.74 Å, and one O atom has moved 0.9 Å away from it. At a charge of +1 the defect has the localised electron. It is shared by two Ti, which close from 2.58 to 2.43 Å and hold 39% and 32% of its orbital. Farther out, one O at 6.71 Å moves most, by 0.24 Å outwards.", "From its element at 0 K, whatever else that would form, it costs 0.70 eV less.", "At a charge of +1 the defect can capture a hole from the valence-band top, which frees 3.04 eV. The atoms then move, by 3.0 amu^½ Å in mass-weighted distance, and give 0.85 eV to phonons, so the emission peaks at 2.20 eV. Of that relaxation, 0.28 eV is the correction for the cell's size, mostly for the ions' polarisation beyond it. The motion and its forces are only those within the cell. By the forces that set off that motion, the phonons' mean energy is 75 meV, and so the Huang–Rhys factor is 11. That makes the band 0.59 eV wide at half its height in the cold, and 0.63 eV at 300 K. The two states' parabolas cross 1.4 eV up, which is the classical barrier to capture without light. Any error in HSE06's gap passes into these energies. Stiff modes rule the phonons' mean energy, so the Huang–Rhys factor is a lower bound. The hole is taken from its band's edge, though by this method it first traps itself in this crystal, by 0.63 eV, which would lower the zero-phonon line by as much. In our tests in GaN, this method's emission peaks were 0.15 to 0.9 eV too low.", "A separate search, for the crystal's doping limits, found this defect lower, with a formation energy at the valence-band top of −0.63 eV at a charge of +3 (for a charged state, that is VASP's energy plus the two codes' difference in this study). So which charges are stable isn't settled, nor is any level or energy that this undercuts.", "These numbers aren't settled, and are only for information. The charges that came out stable are +2, +1 and 0. With the Fermi level at the valence-band top, the formation energy came out at 6.94 eV or less at a charge of 0. A bound isn't a run's energy, but that of the next charge with a weakly bound carrier added."]}, "run_times": {"this_property": ["Our DFT code, r²SCAN single point (30 atoms, 32 k-points): 21 s on 4 vCPUs (Intel Xeon Platinum 8488C).", "Our DFT code, HSE06 single point (30 atoms, 32 k-points): 66 s on 16 vCPUs (AMD EPYC).", "Our DFT code, r²SCAN single point with band energies (30 atoms, 75 k-points, bands at 4 k-points): 23 s on 4 vCPUs (Intel Xeon 6975P-C).", "Our DFT code, r²SCAN DFPT Γ-point phonons, permittivity and Born charges with their ground state (30 atoms, 50 k-points, further k-points of its own for the field's response): 1.8 min on 16 vCPUs (AMD EPYC).", "pydefect, finite-size charge corrections, 12 runs: 2 to 10 s each on 4 vCPUs (AMD EPYC), summing to 44 s.", "Our DFT code, r²SCAN single point, 3 runs (1 k-point): from 34 s (90 atoms) to 45 s (91 atoms, charged cell) on 4 vCPUs (Intel Xeon), summing to 2.0 min.", "Our DFT code, r²SCAN single point with band energies (30 atoms, 75 k-points, bands at 13 k-points): 34 s on 4 vCPUs (Intel Xeon).", "Its runs, timed or not, include those on the perfect crystal, and any on an element, but not those behind its hull of competing phases."]}}